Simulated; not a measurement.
{"formula": "LaMgRh2", "space_group": "P4/mmm", "property": "Bader charges", "method": {"name": "r²SCAN, with Bader's analysis of the density", "program": "our DFT code", "known_error": "In our tests on over 100 crystals, our DFT code's and VASP's mean charges of an element differed by 0.01 e in the median, and by about 0.3 e at most, in perchlorates, where our DFT code's match a calculation with all the electrons."}, "notes": ["A Bader charge is not an oxidation state: in a salt it's usually smaller, and in an alloy it also counts how the atoms share the space.", "Our own script averages the atoms' charges, and gives any maximum of the density on a bond between two like atoms of a non-metal or metalloid to those atoms.", "Electrons between the atoms, as in an electride, count as an atom's unless the density has a maximum there."], "caution": "The crystal's structure or ground state is in some doubt; see the notes after the results.", "values": {"mean_charges_e": {"La": 1.2, "Mg": 1.54, "Rh": -1.37}, "mean_basin_volumes_Å3": {"La": 19.0, "Mg": 6.2, "Rh": 24.8}}, "structure": {"cell": {"a": 4.554, "c": 3.605}, "sites": [["La", "1a", 0, 0, 0], ["Mg", "1c", 0.5, 0.5, 0], ["Rh", "2e", 0, 0.5, 0.5]], "relaxed_in": "r²SCAN", "starting_structure": "a calculated one from the Alexandria database"}, "ground_state": {"method": "r²SCAN", "program": "our DFT code", "energy_above_hull_meV_per_atom": 58, "magnetic_order": "none"}, "notes_on_the_results": {"notes": ["The remaining notes are on the crystal's structure and ground state.", "Learned potentials relaxed some other structures of this formula and put them higher, and DFT didn't calculate them, so one may still be lower."]}, "run_times": {"this_property": ["Our DFT code, r²SCAN single point with Bader charges (4 atoms, 2,816 k-points): 20 s on 4 vCPUs (AMD EPYC)."]}}